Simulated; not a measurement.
{"property": "charge levels of a point defect", "host": "crystalline InGaZnO₄, with Ga and Zn ordered in rows", "formula": "InGaZnO4", "space_group": "P2/m", "defect": "Ga on a site of Zn", "symbol": "Ga_Zn", "method": "The defects' values and the gaps are calculated by DFT, and not measured. The main ones are the hybrid HSE06's, with PBE0's and r²SCAN's beside them where those were obtained. The program is the DFT code, a plane-wave PAW code, at 420 eV, with one mean-value k-point in each supercell. In every functional the cell is held at r²SCAN's lattice, and the host's sites and the distances between them are r²SCAN's. At each charge r²SCAN relaxed many starts in the small cell (sites, bonds made or broken, spins and random moves), and the best of those in the main cell. HSE06 then relaxed the best few at the charges that might be stable, with further starts where a carrier might settle on one atom. PBE0, whose gap is wider, relaxed HSE06's lowest states again. Charged cells have Kumagai and Oba's correction (Phys. Rev. B 89, 195205), by our own code, with the static permittivity. Band edges are the perfect crystal's in the same functional, a hybrid's from a coarse mesh plus r²SCAN's change to a fine one, and they aren't shifted to the measured gap. As a check of the size, r²SCAN's lowest structures were relaxed again in the large cell. There is no spin–orbit coupling, dispersion term or vibrational energy. Each run's spin is collinear and fixed. Open shells with no net spin were tried only on dangling bonds in a covalent crystal, or where some moments had turned over by themselves. Holes on separate anions were mostly tried only with parallel spins, so their net spin is undecided.", "known_error": "Against 60 measured levels of pairs, most of them in Si and none a deep one in an oxide, this method's HSE06 missed by 0.09 eV on average and by at most 0.42, so close levels or spins may be in the wrong order, and 14 of the 60 came out metastable or at or beyond a band's edge. Against 18 measured binding energies HSE06 missed by 0.21 eV on average and by at most 0.74, nearly always binding too strongly. Other functionals' values weren't checked against measurements. Levels in wide-gap oxides and nitrides are probably less sure, since they move with the share of exact exchange. The large cell moved about 95% of r²SCAN's levels and bindings by 0.09 eV or less, though it tends to move a layered host's further. Searching 61 defects again, with three times the random moves, found a lower state in HSE06 for 5 of them, by 0.2 to 0.5 eV, and at 7 of 183 stable charges.", "definitions": "Each charge has the lowest sites, shape and spin that were found for it, so a level may join states on unlike sites. Levels are thermodynamic. Stable charges, structures and unlabelled values are HSE06's. A level at or just beyond an edge is of a localised state, and may lie inside the real gap, above all where HSE06's is too narrow. Another functional's values are for the same charges, from its own valence band, and may lie outside its own gap. They're left out where no such state was obtained in it, or its lowest isn't counted. A state isn't counted if a carrier has over 30% of its weight spread on the far half of the atoms, so shallow, hydrogen-like levels are missing, and such a donor or acceptor shows as charged across the gap. Nor is one in which the host breaks down at an extreme charge, by joining its anions with more holes than the parts bring or by further atoms leaving their sites, though most that have a milder charge's shape do count, as do most pairs with v_O at +2. Such states weren't searched in full. A state's energy is its cell's less the perfect cell's, with its electrons exchanged at the valence band's top and no reservoir for its atoms. Its nearest atoms are in Å from its middle. An atom's moment is the spin in its share of the cell, which can be a neighbour's dangling bond's. A small v is a vacancy.", "notes_with_values_in_HSE06_unless_they_name_another_method": [], "band_gap_eV": {"HSE06": 2.98, "PBE0": 3.68, "r2SCAN": 1.78}, "stable_charges_in_HSE06": [1], "charge_transition_levels": [], "states": [{"method": "HSE06", "charge": 1, "stable_for_fermi_levels_eV": [0.0, 2.98], "net_spin_μB": 0, "structure": "One Ga lies on a 5-fold site of Zn, with 5 O at 1.86 to 2.28 Å.", "energy_eV": {"HSE06": -467.926}, "of_which_Kumagai_Oba_correction_eV": 0.155, "nearest_atoms": ["Ga 0.00 0.00 0.00", "O 0.04 1.84 0.29", "O 1.61 -0.88 0.29", "O -1.63 -0.94 0.25", "O -0.04 -0.02 -1.90", "O 0.07 0.04 2.28"]}], "search": {"charges_tried": [-1, 0, 1], "r2SCAN_relaxations_in_the_small_cell": 133, "r2SCAN_relaxations_in_the_main_cell": 3, "HSE06_relaxations": 1}, "host_crystal": {"lattice": "relaxed in r²SCAN", "primitive_cell_Å": ["6.6339 0.0247 0.0277", "-1.6478 2.8541 0.0000", "1.6985 0.9806 8.6079"], "atoms_Å": ["Ga 1.6543 2.8578 0.0470", "In 1.6927 2.8800 5.5759", "Ga 0.0327 1.9216 2.4968", "O 1.6350 2.8467 2.2002", "O 0.0520 1.9327 0.3436", "O 6.6606 1.9428 4.4664", "O 5.0066 0.9878 6.7130", "Zn 1.6929 0.9774 8.5639", "In 5.0097 2.8923 5.5897", "Zn 3.3403 1.9285 2.5878", "O 5.0529 2.9173 2.3209", "O 3.2680 1.8868 0.2505", "O 3.3670 1.9440 4.5695", "O 1.6662 0.9620 6.5822"], "static_permittivity_in_r2SCAN_xx_yy_zz": [9.2, 9.1, 17.2], "supercells": {"small": {"atoms": 84, "nearest_image_Å": 9.9}, "main": {"atoms": 168, "nearest_image_Å": 13.2, "matrix": [[-2, -3, 1], [0, 3, -1], [-1, -3, -1]], "k_point": [0.147, 0.187, -0.292]}, "large": {"atoms": 336, "nearest_image_Å": 17.3}}}, "run_times": ["search of many r²SCAN relaxations, four at a time, in the small cell, 3 runs (84 atoms): 394 to 974 s each on 16 vCPUs (AMD EPYC).", "r²SCAN relaxation, in the main cell, 4 runs: 79 to 164 s each on 8 vCPUs (AMD EPYC).", "HSE06 band edges, in the primitive cell (14 atoms): 20 s on 32 vCPUs (AMD EPYC).", "r²SCAN band edges, in the primitive cell, 2 runs (14 atoms): 8 to 75 s each on 32 vCPUs (AMD EPYC).", "HSE06 relaxation, in the main cell, 2 runs: 7 s each on one H100.", "r²SCAN relaxation, in the large cell: 64 s on 32 vCPUs (AMD EPYC).", "r²SCAN relaxation, in the large cell: 6 s on one H100.", "PBE0 relaxation, in the main cell, 2 runs: 6 to 7 s each on one H100.", "PBE0 band edges, in the primitive cell (14 atoms): 19 s on 32 vCPUs (AMD EPYC)."]}